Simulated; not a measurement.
{"formula": "HfRhIrZn", "space_group": "F-43m", "property": "phonon-limited electrical resistivity", "method": {"name": "Harmonic phonons and their coupling to the electrons by linear response in r²SCAN, without spin–orbit coupling, and then the Boltzmann equation, whose result our own script scales to the converged plasma energy", "program": "dft", "known_error": "In our tests it gave 0.35 to 1.6 times the measured resistivities of 37 compounds, and typically 0.85 times."}, "notes": ["Rh and Ir are ordered here on sites with like surroundings, over which a real sample may mix them at random. The resistivity is the ordered model's. Scattering by disorder is left out, and can far outweigh the phonons', so the disordered alloy's may be many times higher.", "The mesh of phonons stands for a supercell 13 Å wide. The electrons' smearing of 0.4 eV, with which the phonons were calculated, can hide a weak charge-density wave. For the sums over the Fermi surface, the phonons and their coupling were interpolated onto a much denser mesh.", "The wire is a square one along an edge of the cubic cell, whose walls scatter every electron diffusely. Wires in other directions may differ: in our two tests on cubic metals, they gave up to 7% more in NiAl, and about twice as much in ReO₃.", "Spin–orbit coupling is left out, which may matter with Ir.", "In our tests on 20 superconductors, λ in r²SCAN was typically 1.5 times the value inferred from experiment."], "caution": "Some of these results are doubtful; see the notes after them.", "values": {"resistivity_300K_microohm_cm": 10, "resistivity_rise_300K_percent_per_K": 0.35, "resistivity_77K_microohm_cm": 1.8, "resistivity_of_8nm_wire_along_best_of_three_axes_300K_microohm_cm": 79, "current_weighted_mean_free_path_300K_nm": 49, "drude_lifetime_300K_fs": 66, "electronic_thermal_conductivity_by_wiedemann_franz_300K_W_per_m_K": 71, "plasma_energy_eV": 2.7, "root_mean_square_fermi_speed_1e6_m_per_s": 0.66, "states_of_both_spins_at_fermi_level_per_eV_per_atom": 0.1, "electron_phonon_coupling_lambda": 0.06, "transport_electron_phonon_coupling": 0.06, "phonon_energy_below_which_half_of_the_transport_coupling_lies_meV": 14, "phonon_energy_below_which_half_of_the_resistivity_at_77K_lies_meV": 12}, "structure": {"cell": {"a": 6.251}, "sites": [["Hf", "4a", 0, 0, 0], ["Rh", "4c", 0.25, 0.25, 0.25], ["Ir", "4d", 0.75, 0.75, 0.75], ["Zn", "4b", 0.5, 0.5, 0.5]], "relaxed_in": "r²SCAN", "starting_structure": "a calculated one from the Alexandria database"}, "ground_state": {"method": "r²SCAN", "program": "dft", "energy_above_hull_meV_per_atom": 0, "magnetic_order": "none"}, "notes_on_the_results": {"notes": ["The density of states is averaged over much less than 0.1 eV, and a mean over that range differs from it.", "In μΩ cm, the resistivity is 1207 times the transport coupling, λ_tr, over the square of the plasma energy in eV, times 0.97 for how fully 300 K excites the phonons, and times 0.99 for the rest: the current favours the states that scatter least, and the bands change within kT of the Fermi level. The rise with temperature and the value at 77 K are by Ziman's formula, which at 77 K lay 10 to 80% above the full Boltzmann equation in our tests.", "The mean free path isn't scaled to the converged plasma energy, and its convergence with the mesh for the Fermi surface wasn't checked. With an eighth of the points on the mesh for the Fermi surface, the resistivity comes out 3% higher, and the wire's differs by under 1%. The full mesh's density of states is within 3% of the converged one. The phonons' own mesh wasn't refined. The phonons were calculated directly at none of the wavevectors that would double the primitive cell, so an instability there could be missed."]}, "run_times": {"this_property": ["r²SCAN single point (4 atoms, 5×5×5 k-mesh): 5 s on 4 vCPUs (Intel Xeon).", "r²SCAN relaxation, 2 runs (4 atoms, 2 steps): 8 s (9×9×9 k-mesh) and 13 s (15×15×15 k-mesh) on 4 vCPUs (Intel Xeon).", "r²SCAN DFPT electron–phonon coupling with its ground state, Boltzmann resistivity and Eliashberg equations (4 atoms, 9×9×9 k-mesh, 3×3×3 q-mesh, 22×22×22 fine k- and q-mesh): 9.3 min on 16 vCPUs (Intel Xeon).", "Together these used 2.5 vCPU-hours."]}}